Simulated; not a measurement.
{"formula": "Hf3SiO8", "space_group": "I-42m", "property": "point defect", "of": {"defect": "Cl on O's site", "site": ["O", "8i", 0.2026, 0.2026, 0.4162]}, "method": {"name": "r²SCAN supercell at one k-point, searched from several starting structures in PBEsol, corrected for its size, and set against HSE06's band edges", "program": "VASP 6.6.1, with our DFT code for the band edges and the permittivity, and pydefect 0.10.1 for the correction", "known_error": "Twenty donors' levels were 0.15 eV from measured ones on average, but the seven deeper than 0.1 eV were 0.4 off and the worst 1.4; formation energies were 0.5 eV off for Schottky and Frenkel pairs, nearly all in halides, and a like calculation of neutral oxygen vacancies was 0.8 eV off."}, "notes": ["The remaining notes are on the crystal's structure and ground state.", "The gap in r²SCAN is typically 20 to 30% too narrow, by our tests."], "caution": "Some of these results are doubtful; see the notes after them.", "values": {"host_band_gap_eV": 6.32, "stable_charges": [1, 0], "further_charges_may_be_stable": true, "transition_levels": [{"charges": "+1/0", "above_valence_band_eV": 5.51, "below_conduction_band_eV": 0.81, "kind": "electron localised at the defect"}], "formation_energy_with_fermi_level_at_valence_band_top_eV": {"+1": -2.13, "0": 3.38}, "formation_energy_with_fermi_level_in_mid_gap_eV": 1.02, "growth_for_these_energies": {"favours_the_defect": "most", "chemical_potentials_from_elements_at_0_K_eV": {"Cl": -2.11, "O": -4.65}, "in_equilibrium_with": ["the phases into which the crystal would decompose, in its place", "elemental Si", "solid HfO₂ from the Materials Project", "solid HfCl₄ from the Materials Project"]}, "unpaired_electrons": {"+1": 0, "0": 1}, "capture_of_a_carrier": {"charge_before": 0, "captures": "hole", "zero_phonon_line_eV": 5.51, "relaxation_energy_eV": 0.81, "mean_phonon_energy_meV": 76, "huang_rhys_factor": 10.7, "classical_barrier_to_nonradiative_capture_eV": 6.84, "emission_peak_if_radiative_eV": 4.7, "emission_width_at_300_K_eV": 0.61}}, "structure": {"cell": {"a": 4.934, "c": 10.405}, "sites": [["Hf", "2a", 0, 0, 0], ["Hf", "4d", 0, 0.5, 0.25], ["Si", "2b", 0, 0, 0.5], ["O", "8i", 0.19, 0.19, 0.1614], ["O", "8i", 0.2026, 0.2026, 0.4162]], "relaxed_in": "r²SCAN", "starting_structure": "an ordered model of a disordered alloy, made by putting other elements into a structure from the Materials Project or the Crystallography Open Database and relaxing it with the learned potential PET-OMat"}, "ground_state": {"method": "r²SCAN", "program": "our DFT code", "energy_above_hull_meV_per_atom": 58, "magnetic_order": "none"}, "notes_on_the_results": {"notes": ["Charges from +1 to −1 were calculated, in a supercell of 96 atoms whose images lie 9.9 Å apart. There, at one mean-value k-point, away from Γ, VASP relaxed eight defect structures with PBEsol, and then, with r²SCAN, the best at each charge that the defect held. A relaxation stops, often at its first step in the second functional, once it is predicted to gain under 4 meV more in the first or 8 meV in the second, and that gain is counted. One that runs out of steps may have up to 50 meV left. The size correction (after Kumagai and Oba) uses a static permittivity of 15 to 22 by axis. Of two sites it is on the one that is lowest at a charge of +1, by 0.89 eV in PBEsol. Its other charges were started only there, and on another site its levels may differ.", "Aligned by the mean electrostatic potential, HSE06's valence-band top lies 0.74 eV below r²SCAN's, and its conduction-band bottom 0.46 eV above r²SCAN's, whose gap is 5.11 eV with the supercell's settings. These values leave out spin–orbit coupling, which hardly changes the ground state's gap. Unless it is said below, a deep level stays put while those edges move, so its depth changes by that edge's shift.", "At the level (+1/0) the electron is localised on a single Hf (one with 1 Cl and 7 O neighbours). Its energy is taken from the orbital that it fills, in the distorted cell with that orbital empty, since r²SCAN would spread it out, and moves with the conduction-band bottom from r²SCAN to HSE06. It isn't known whether the defect can turn negative, since no starting structure put a second electron into the first one's distortion.", "At a charge of +1, it has 1 Si at 2.30 Å, 3 Hf at 2.51 to 2.65 Å and 8 O at 2.69 to 2.76 Å, where O had 1 Si at 1.66 Å, 3 Hf at 2.25 to 2.48 Å and 8 O at 2.59 to 2.71 Å, and one Si atom has moved 0.9 Å away from the defect's site. At a charge of 0 the defect has the localised electron. 79% of its orbital is on one Hf. The Hf's 7 bonds to O, of 2.08 to 2.23 Å, lengthen by between 0.04 and 0.12 Å, and its bond to Cl, of 2.51 Å, hardly changes.", "These energies put the crystal 58 meV per atom above its competing phases of other formulas, so it is taken as level with them, which narrows the chemical potentials' range or fixes them.", "At a charge of 0 the defect can capture a hole from the valence-band top, which frees 5.51 eV. The atoms then move, by 1.9 amu^½ Å in mass-weighted distance, and give 0.81 eV to phonons, so the emission peaks at 4.70 eV. Of that relaxation, 0.32 eV is the correction for the cell's size, mostly for the ions' polarisation beyond it. The motion and its forces are only those within the cell. By the forces that set off that motion, the phonons' mean energy is 76 meV, and so the Huang–Rhys factor is 11. That makes the band 0.58 eV wide at half its height in the cold, and 0.61 eV at 300 K. The two states' parabolas cross 6.8 eV up, which is the classical barrier to capture without light. Any error in HSE06's gap passes into these energies. Stiff modes rule the phonons' mean energy, so the Huang–Rhys factor is a lower bound. The hole is taken from its band's edge, though by this method it first traps itself in this crystal, by 0.67 eV, which would lower the zero-phonon line by as much. In our tests in GaN, this method's emission peaks were 0.15 to 0.9 eV too low.", "At a charge of −1 the extra electrons spread widely from each of the search's usual starting structures that settled in PBEsol, whose conduction band lies too low. So three distorted starting structures were relaxed again at a k-point where that band lies 0.14 eV higher. None gave a settled structure with those electrons localised in the gap. A DX centre isn't ruled out.", "By this method an electron also traps itself in the perfect crystal, by 0.60 eV, so no more than the rest of its depth binds it to the defect.", "Cl₂ and O₂ are taken as no richer than at 1000 K and 1 bar, and all else is at 0 K. With the Fermi level less than 2.13 eV above the valence-band top its energy is below zero, so it would form until it had pushed the Fermi level back. No growth is in equilibrium with so unstable a crystal. Its own atoms' chemical potentials are on average 0.06 eV higher than those that are used, and one element's may be several times that, which would shift the formation energies, but not the levels.", "Only the nearest neighbours are listed, so longer bonds may be left out. HSE06 often makes so wide a gap too narrow, by a few tenths of an eV or, in the widest, by over 2 eV, so levels may lie further from one edge or both than is given, and one just inside the true gap may be missed. The edges' error also passes into the formation energies of charged states, and of those with a shallow or localised carrier."]}, "run_times": {"this_property": ["Our DFT code, HSE06 single point with band energies (12 atoms, 75 k-points, bands at 5 k-points): 48 s on 16 vCPUs (AMD EPYC).", "Our DFT code, r²SCAN single point with band energies (12 atoms, 147 k-points, bands at 4 k-points): 10 s on 4 vCPUs (AMD EPYC).", "Our DFT code, r²SCAN DFPT Γ-point phonons, permittivity and Born charges with their ground state (12 atoms, 75 k-points, further k-points of its own for the field's response): 17 s on 16 vCPUs (AMD EPYC).", "pydefect, finite-size charge corrections, 14 runs: 2 to 3 s each on 4 vCPUs, summing to 31 s.", "Its runs, timed or not, include those on the perfect crystal, and any on an element, but not those behind its hull of competing phases."]}}